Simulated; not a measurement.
{"series": "A free film of polar orthorhombic (Pca2₁) ZrO2 with (111) faces, 5 layers of cations thick, at its crystal's own lattice, with n × (O replaced by 2 F) on each face of the cell", "what_changes": "the number n", "about": "These values are gathered from the members' own records, and the series may have further members that aren't given here. A pair of members is compared in the methods that have both. The methods disagree on it if two put it in opposite orders, each by more than any stated margin, and it's otherwise too close to tell if one is within that margin. Signs are counted likewise. A percentage is null where the mean size is within the margin. Agreement between methods doesn't show that they're right.", "quantities": [{"quantity": "the film's energy over the compound's usual crystal, against free HF and H2O at 0 K, in meV per cation", "methods_and_checks": ["Single points, in VASP unless another code is named, on r²SCAN+rVV10 structures that the learned potential PET-MAD searched, at 0 K with static nuclei. One-shot HSE06 is HSE06's energy and levels on r²SCAN+rVV10's orbitals, without self-consistency. It hasn't been checked against measurements. A search with twice the effort, from another seed, found a lower form, by over 0.02 J/m², in 3 of 34 films with an ending or moved ions that keep their phase. The largest gain was 0.09 J/m², or 8% of their mean surface energy. The records give the forms so found, but a film with no such start may have missed as much."], "members": [{"member": "n = 1", "note": "A film that we count as having left this phase is 0.05 J/m² lower in r²SCAN+rVV10. Its faces have over 11 μC/cm² of uncancelled charge.", "r²SCAN+rVV10": 242.0, "r²SCAN": 194.3, "PBEsol": 202.3, "LDA": 232.0, "one-shot HSE06": 191.8}, {"member": "n = 2", "note": "A film that we count as having left this phase is 0.06 J/m² lower in r²SCAN+rVV10. Its faces have over 11 μC/cm² of uncancelled charge.", "r²SCAN+rVV10": 48.3, "r²SCAN": 5.8, "PBEsol": 34.2, "LDA": 40.2, "one-shot HSE06": 19.6}, {"member": "n = 4", "note": "Its faces have over 11 μC/cm² of uncancelled charge.", "r²SCAN+rVV10": -263.7, "r²SCAN": -297.2, "PBEsol": -224.3, "LDA": -268.9, "one-shot HSE06": -242.5}], "agreement": {"margin": 3.0, "all methods": {"on_each_member's_sign": {"agree": 3, "disagree": 0}, "on_each_pair's_order": {"agree": 3, "disagree": 0}}, "r²SCAN against r²SCAN+rVV10": {"on_each_member's_sign": {"agree": 3, "disagree": 0}, "on_each_pair's_order": {"agree": 3, "disagree": 0}, "mean_difference": -41.2, "mean_absolute_difference_as_percent_of_the_mean_size": 22.3, "mean_absolute_difference_in_changes_between_members_as_percent_of_their_mean_size": 2.8}, "PBEsol against r²SCAN+rVV10": {"on_each_member's_sign": {"agree": 3, "disagree": 0}, "on_each_pair's_order": {"agree": 3, "disagree": 0}, "mean_difference": -4.8, "mean_absolute_difference_as_percent_of_the_mean_size": 16.8, "mean_absolute_difference_in_changes_between_members_as_percent_of_their_mean_size": 15.6}, "LDA against r²SCAN+rVV10": {"on_each_member's_sign": {"agree": 3, "disagree": 0}, "on_each_pair's_order": {"agree": 3, "disagree": 0}, "mean_difference": -7.77, "mean_absolute_difference_as_percent_of_the_mean_size": 4.2, "mean_absolute_difference_in_changes_between_members_as_percent_of_their_mean_size": 0.9}, "one-shot HSE06 against r²SCAN+rVV10": {"on_each_member's_sign": {"agree": 3, "disagree": 0}, "on_each_pair's_order": {"agree": 3, "disagree": 0}, "mean_difference": -19.2, "mean_absolute_difference_as_percent_of_the_mean_size": 18.1, "mean_absolute_difference_in_changes_between_members_as_percent_of_their_mean_size": 14.1}}}, {"quantity": "the film's gap, in eV", "methods_and_checks": ["Single points, in VASP unless another code is named, on r²SCAN+rVV10 structures that the learned potential PET-MAD searched, at 0 K with static nuclei. One-shot HSE06 is HSE06's energy and levels on r²SCAN+rVV10's orbitals, without self-consistency. The crystals' ionisation energies in HSE06, one-shot or self-consistent, against 9 from photoemission on oxides and GaN: 7% off on average (our mark is 10%), and 3 are too large in size; the changes between them are 71% off (mark 50%), and 24 of 27 go the right way. This missed our marks. A search with twice the effort, from another seed, found a lower form, by over 0.02 J/m², in 3 of 34 films with an ending or moved ions that keep their phase. The largest gain was 0.09 J/m², or 8% of their mean surface energy. The records give the forms so found, but a film with no such start may have missed as much. One-shot gaps are wider than self-consistent ones by 10% in TiO2, 32% in CeO2, and within 5% of them in our other compounds that had both."], "members": [{"member": "n = 1", "note": "A film that we count as having left this phase is 0.05 J/m² lower in r²SCAN+rVV10. Its faces have over 11 μC/cm² of uncancelled charge.", "r²SCAN+rVV10": 3.48, "one-shot HSE06": 4.71}, {"member": "n = 2", "note": "A film that we count as having left this phase is 0.06 J/m² lower in r²SCAN+rVV10. Its faces have over 11 μC/cm² of uncancelled charge.", "r²SCAN+rVV10": 3.68, "one-shot HSE06": 4.96}, {"member": "n = 4", "note": "Its faces have over 11 μC/cm² of uncancelled charge.", "r²SCAN+rVV10": 3.81, "one-shot HSE06": 5.05}], "agreement": {"margin": 0.05, "one-shot HSE06 against r²SCAN+rVV10": {"on_each_member's_sign": {"agree": 3, "disagree": 0}, "on_each_pair's_order": {"agree": 3, "disagree": 0}, "mean_difference": 1.25, "mean_absolute_difference_as_percent_of_the_mean_size": 34.2, "mean_absolute_difference_in_changes_between_members_as_percent_of_their_mean_size": 15.2}}}, {"quantity": "the energy of the change from the bare film, against free HF and H2O at 0 K, in eV for each (O replaced by 2 F)", "methods_and_checks": ["Single points, in VASP unless another code is named, on r²SCAN+rVV10 structures that the learned potential PET-MAD searched, at 0 K with static nuclei. One-shot HSE06 is HSE06's energy and levels on r²SCAN+rVV10's orbitals, without self-consistency. It hasn't been checked against measurements. A search with twice the effort, from another seed, found a lower form, by over 0.02 J/m², in 3 of 34 films with an ending or moved ions that keep their phase. The largest gain was 0.09 J/m², or 8% of their mean surface energy. The records give the forms so found, but a film with no such start may have missed as much."], "members": [{"member": "n = 1", "note": "A film that we count as having left this phase is 0.05 J/m² lower in r²SCAN+rVV10. Its faces have over 11 μC/cm² of uncancelled charge.", "r²SCAN+rVV10": -2.466, "r²SCAN": -2.408, "PBEsol": -2.187, "LDA": -2.462, "one-shot HSE06": -2.262}, {"member": "n = 2", "note": "A film that we count as having left this phase is 0.06 J/m² lower in r²SCAN+rVV10. Its faces have over 11 μC/cm² of uncancelled charge.", "r²SCAN+rVV10": -2.201, "r²SCAN": -2.146, "PBEsol": -1.934, "LDA": -2.19, "one-shot HSE06": -1.993}, {"member": "n = 4", "note": "Its faces have over 11 μC/cm² of uncancelled charge.", "r²SCAN+rVV10": -1.881, "r²SCAN": -1.831, "PBEsol": -1.613, "LDA": -1.868, "one-shot HSE06": -1.652}], "agreement": {"margin": 0.03, "all methods": {"on_each_member's_sign": {"agree": 3, "disagree": 0}, "on_each_pair's_order": {"agree": 3, "disagree": 0}}, "r²SCAN against r²SCAN+rVV10": {"on_each_member's_sign": {"agree": 3, "disagree": 0}, "on_each_pair's_order": {"agree": 3, "disagree": 0}, "mean_difference": 0.0543, "mean_absolute_difference_as_percent_of_the_mean_size": 2.5, "mean_absolute_difference_in_changes_between_members_as_percent_of_their_mean_size": 1.4}, "PBEsol against r²SCAN+rVV10": {"on_each_member's_sign": {"agree": 3, "disagree": 0}, "on_each_pair's_order": {"agree": 3, "disagree": 0}, "mean_difference": 0.271, "mean_absolute_difference_as_percent_of_the_mean_size": 12.4, "mean_absolute_difference_in_changes_between_members_as_percent_of_their_mean_size": 2.1}, "LDA against r²SCAN+rVV10": {"on_each_member's_sign": {"agree": 3, "disagree": 0}, "on_each_pair's_order": {"agree": 3, "disagree": 0}, "mean_difference": 0.00933, "mean_absolute_difference_as_percent_of_the_mean_size": 0.4, "mean_absolute_difference_in_changes_between_members_as_percent_of_their_mean_size": 1.5}, "one-shot HSE06 against r²SCAN+rVV10": {"on_each_member's_sign": {"agree": 3, "disagree": 0}, "on_each_pair's_order": {"agree": 3, "disagree": 0}, "mean_difference": 0.214, "mean_absolute_difference_as_percent_of_the_mean_size": 9.8, "mean_absolute_difference_in_changes_between_members_as_percent_of_their_mean_size": 4.3}}}, {"quantity": "the vacuum's level beside the polarisation's negative face, over that beside its positive one, in eV", "methods_and_checks": ["Single points, in VASP unless another code is named, on r²SCAN+rVV10 structures that the learned potential PET-MAD searched, at 0 K with static nuclei. One-shot HSE06 is HSE06's energy and levels on r²SCAN+rVV10's orbitals, without self-consistency. It hasn't been checked against measurements. A search with twice the effort, from another seed, found a lower form, by over 0.02 J/m², in 3 of 34 films with an ending or moved ions that keep their phase. The largest gain was 0.09 J/m², or 8% of their mean surface energy. The records give the forms so found, but a film with no such start may have missed as much."], "members": [{"member": "n = 1", "note": "A film that we count as having left this phase is 0.05 J/m² lower in r²SCAN+rVV10. Its faces have over 11 μC/cm² of uncancelled charge.", "r²SCAN+rVV10": 1.26, "r²SCAN": 1.26, "PBEsol": 1.15, "LDA": 1.16}, {"member": "n = 2", "note": "A film that we count as having left this phase is 0.06 J/m² lower in r²SCAN+rVV10. Its faces have over 11 μC/cm² of uncancelled charge.", "r²SCAN+rVV10": 1.3, "r²SCAN": 1.3, "PBEsol": 1.18, "LDA": 1.19}, {"member": "n = 4", "note": "Its faces have over 11 μC/cm² of uncancelled charge.", "r²SCAN+rVV10": 0.38, "r²SCAN": 0.38, "PBEsol": 0.34, "LDA": 0.35}], "agreement": {"margin": 0.05, "all methods": {"on_each_member's_sign": {"agree": 3, "disagree": 0}, "on_each_pair's_order": {"agree": 2, "disagree": 0, "too_close_to_tell": 1}}, "r²SCAN against r²SCAN+rVV10": {"on_each_member's_sign": {"agree": 3, "disagree": 0}, "on_each_pair's_order": {"agree": 2, "disagree": 0, "too_close_to_tell": 1}, "mean_difference": 0.0, "mean_absolute_difference_as_percent_of_the_mean_size": 0.0, "mean_absolute_difference_in_changes_between_members_as_percent_of_their_mean_size": 0.0}, "PBEsol against r²SCAN+rVV10": {"on_each_member's_sign": {"agree": 3, "disagree": 0}, "on_each_pair's_order": {"agree": 2, "disagree": 0, "too_close_to_tell": 1}, "mean_difference": -0.09, "mean_absolute_difference_as_percent_of_the_mean_size": 9.2, "mean_absolute_difference_in_changes_between_members_as_percent_of_their_mean_size": 8.7}, "LDA against r²SCAN+rVV10": {"on_each_member's_sign": {"agree": 3, "disagree": 0}, "on_each_pair's_order": {"agree": 2, "disagree": 0, "too_close_to_tell": 1}, "mean_difference": -0.08, "mean_absolute_difference_as_percent_of_the_mean_size": 8.2, "mean_absolute_difference_in_changes_between_members_as_percent_of_their_mean_size": 8.7}}}, {"quantity": "the polar shift in the film's middle, as a percentage of the crystal's", "methods_and_checks": ["Single points, in VASP unless another code is named, on r²SCAN+rVV10 structures that the learned potential PET-MAD searched, at 0 K with static nuclei. One-shot HSE06 is HSE06's energy and levels on r²SCAN+rVV10's orbitals, without self-consistency. It hasn't been checked against measurements. A search with twice the effort, from another seed, found a lower form, by over 0.02 J/m², in 3 of 34 films with an ending or moved ions that keep their phase. The largest gain was 0.09 J/m², or 8% of their mean surface energy. The records give the forms so found, but a film with no such start may have missed as much."], "members": [{"member": "n = 1", "note": "A film that we count as having left this phase is 0.05 J/m² lower in r²SCAN+rVV10. Its faces have over 11 μC/cm² of uncancelled charge.", "r²SCAN+rVV10": 62.0}, {"member": "n = 2", "note": "A film that we count as having left this phase is 0.06 J/m² lower in r²SCAN+rVV10. Its faces have over 11 μC/cm² of uncancelled charge.", "r²SCAN+rVV10": 62.0}, {"member": "n = 4", "note": "Its faces have over 11 μC/cm² of uncancelled charge.", "r²SCAN+rVV10": 79.0}]}]}